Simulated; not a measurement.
{"formula": "BaCuS2", "space_group": "P4/nmm", "property": "plasma frequency and Fermi velocity", "method": {"name": "r²SCAN", "program": "The DFT code and BoltzTraP2 26.3.1", "known_error": "In our tests on 28 metals, its plasma frequencies missed the measured ones by 13% in the median and were mostly too high, most of all in the magnets Fe and FeSn, at 1.7 and 2.6 times the measured."}, "notes": ["BoltzTraP2 interpolated the bands from 126 irreducible k-points. The sums over the Fermi surface are at 300 K, without spin–orbit coupling. The plasma frequency is Drude's, unscreened. All electrons are taken to have one mean free path λ, which isn't calculated. Correlations that make electrons heavier are left out."], "structure": {"origin_choice": 2, "cell": {"a": 4.474, "c": 9.063}, "sites": [["Ba", "2c", 0.25, 0.25, 0.3047], ["Cu", "2c", 0.25, 0.25, 0.9072], ["S", "2a", 0.75, 0.25, 0], ["S", "2c", 0.25, 0.25, 0.6511]], "relaxed_in": "r²SCAN", "starting_structure": "a calculated one from the Materials Project"}, "values": {"plasma_frequency_eV": 3.35, "rms_fermi_velocity_1e5_m_per_s": 4.85, "resistivity_times_mean_free_path_1e-16_ohm_m2": 23.5, "lowest_plasma_frequency_eV": 1.4, "highest_plasma_frequency_eV": 3.98, "resistivity_times_mean_free_path_along_best_axis_1e-16_ohm_m2": 17.7, "resistivity_times_mean_free_path_along_worst_axis_1e-16_ohm_m2": 69.5}, "ground_state": {"method": "r²SCAN", "program": "dft", "energy_above_hull_meV_per_atom": 0, "magnetic_order": "none"}, "notes_on_the_results": {"notes": ["The plasma frequency is 3.98 eV in the ab plane and 1.40 along c, with a root mean square of 3.35. On their own k-mesh, these sums have 0.41 states per eV and atom at the Fermi level.", "The resistivity times λ is 17.7 × 10⁻¹⁶ Ω m² in the ab plane and 69.5 along c, with a harmonic mean of 23.5."]}, "run_times": {"this_property": ["r²SCAN single point with band energies, 2 runs (8 atoms, 294 k-points): 13 s (bands at 56 k-points) and 30 s (bands at 126 k-points) on 4 vCPUs (AMD EPYC).", "r²SCAN single point with band energies (8 atoms, 294 k-points, bands at 320 k-points): 12 s on 16 vCPUs (AMD EPYC).", "BoltzTraP2, band interpolation and Boltzmann transport, 2 runs (8 atoms): 4 s (6 bands, 126 irreducible k-points) and 5 s (4 bands, 56 irreducible k-points) on 4 vCPUs (AMD EPYC).", "Together these used 6.7 vCPU-minutes."]}}